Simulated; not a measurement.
{"title": "Diffusion of Sc through Ti₂AlN, by Al vacancies", "series": ["Guests in Ti₂AlN, on the Al site", "Sc in conducting nitrides, on a metal's site"], "method": "Plane-wave PAW DFT in our DFT code, in a neutral periodic cell of the ideal crystal, of fixed size, at 0 K, with no zero-point energy or spin–orbit coupling. The learned potential PET-OMat-S 1.0 proposed starting structures, and gives none of the values. r²SCAN relaxed them with quicker settings: a 2×2×2 k-mesh, a smearing of 0.2 eV, coarser grids, larger cores for a host's late metals, and plane waves that fade out around 390 eV. r²SCAN's energies are single points at those structures, on a 6×6×5 mesh (interpolated from a coarser one) with that cutoff at 510 eV and a search for lower electronic and magnetic states, and are extrapolated from a smearing of 0.1 eV to none. PBEsol, RPBE and optB86b-vdW gave single points on the coarse mesh, with spin only where r²SCAN has moments and with those structures stretched to each one's own lattice, and take r²SCAN's correction for the mesh.", "search": "The potential found 9 forms and tried 34 paths between them. r²SCAN then made 10 relaxations, screened the saddles that could matter by single points, and made 3 climbing-image elastic bands, from bent starts. No saddle's vibrations were calculated. The search allows one vacancy, within 5.9 Å of the guest, and at most one host atom on a wrong site, so it leaves out clusters of vacancies. This is diffusion through the perfect lattice, while in a real film grain boundaries are often much faster.", "definitions": "The migration barrier is the highest saddle of the lowest path found on which the guest can travel without end, over the defect's lowest form. The pair has to travel as a whole, so the vacancy must also get round the guest, or leave it and come back. A binding energy is positive where the two attract. The activation energies are the highest saddle over the lone guest on its site, with and without the cost of making the vacancy, and hold at low temperature while few guests are paired. But where a vacancy costs less than the binding energy, most guests on these sites are paired in equilibrium, so the one with equilibrium vacancies counts from the pair, and equals the migration barrier. Clusters aren't allowed for. A guest that prefers another sort of site has to pay that difference too. A removed host atom joins its own pure element (hexagonal close-packed Ti; face-centred cubic Al; N₂ gas), so energies for different sites aren't for one equilibrium. A relaxation volume is by how much the defect would swell the crystal at a fixed shape (which the bulk modulus also assumes), and directions are on the conventional cell's three axes.", "known_errors": "Against measurements, the main method's activation energies with equilibrium vacancies, taken at a pure element's chemical potential or midway between the two and not at these records' narrower limits, were 51% off on average (2.25 eV, and at worst 101% too high, for Mo in MoSi₂) for 10 cases in TiC, ZrC, NbC, NiAl, MoSi₂, TiSi₂, CoSi₂ and TiN, and 9 were too high. That misses our mark for the values. The other functionals erred alike. The cell's size and the search's limits explain a part. The rest, which wasn't tested, is probably that real samples are off stoichiometry, and diffuse by clusters of defects or along boundaries. So diffusion in a real film may be many decades faster. The barrier wasn't checked apart from the other terms. In tests, a final mesh 1.6 times as dense moved 9 barriers by 0.01 eV on average (0.4% of their size, and 0.03 eV at most), and 21 vacancies' formation energies by 0.03 eV on average (1.4% of their size, and 0.13 eV at most). Cells of twice the size moved 14 barriers by 0.09 eV on average (3.0% of their size, and 0.39 eV at most), and 12 vacancies' formation energies by 0.07 eV on average (2.3% of their size, and 0.29 eV at most). VASP in our DFT code's place moved 7 barriers by 0.01 eV on average (0.3% of their size, and 0.02 eV at most), and 4 vacancies' formation energies by 0.01 eV on average (0.3% of their size, and 0.02 eV at most). The search can miss a lower path or form. Of 53 routes that a test searched again, twice as hard and with other potentials, 4 ended with a saddle or a resting form over 0.1 eV lower, and 2 with one that much higher, by up to 23% of the barrier. Binding energies are less sure in proportion. The denser mesh moved 7 of them by 0.03 eV on average (9% of their size, and 0.06 eV at most), and the larger cells moved 10 by 0.04 eV (10%, and 0.14 eV at most).", "doubts": ["Some of these results are doubtful; see the notes after them."], "host": {"name": "Ti₂AlN", "structure": "layered MAX phase", "space_group": "P6_3/mmc (194)", "r²SCAN lattice constants, Å": [2.977, 2.977, 13.621], "r²SCAN bulk modulus, GPa": 167, "supercell": "128 sites, at least 11.91 Å from their images", "formation energy, eV per atom": {"r²SCAN": -1.3, "PBEsol": -1.29, "RPBE": -1.07, "optB86b-vdW": -1.28}, "r²SCAN mean Bader charges, e": {"Ti": 1.36, "Al": -0.84, "N": -1.88}}, "values": {"migration barrier, eV": {"r²SCAN": 0.83, "PBEsol": 0.77, "RPBE": 0.73, "optB86b-vdW": 0.76}, "vacancy's formation energy, eV": {"against pure Al": {"r²SCAN": 3.28, "PBEsol": 3.17, "RPBE": 2.95, "optB86b-vdW": 3.13}}, "activation energy with equilibrium vacancies, eV": {"against pure Al": {"r²SCAN": 4.11, "PBEsol": 3.95, "RPBE": 3.69, "optB86b-vdW": 3.9}}, "binding energy of the lowest pair, eV": {"r²SCAN": 0.0, "PBEsol": -0.01, "RPBE": -0.01, "optB86b-vdW": -0.01}, "activation energy at a fixed concentration of vacancies, eV": {"r²SCAN": 0.83, "PBEsol": 0.78, "RPBE": 0.74, "optB86b-vdW": 0.77}, "r²SCAN binding energy of a pair 5.16 Å apart, eV": 0.0, "the path's highest hop that moves the guest": {"in which": "the guest moves 2.61 Å", "its top over the lowest pair, eV": {"r²SCAN": 0.45, "PBEsol": 0.37, "RPBE": 0.4, "optB86b-vdW": 0.38}}, "directions": "That barrier is for travel within the (0 0 1) plane or any equivalent. No way in all three dimensions was established. A vacancy that goes further than 5.9 Å from the guest wasn't tried, and might open more directions at that barrier.", "agreement": "r²SCAN, PBEsol, RPBE and optB86b-vdW put the migration barrier from 0.73 to 0.83 eV, a spread of 12% of r²SCAN's value."}, "rates": {"about": "Each is log₁₀ of a rate in s⁻¹, as ν exp(−E/kT) with that functional's energy. ν is 4.1 THz, the frequency in a sine-shaped well of the limiting hop's r²SCAN height, length and mass. That leaves out the entropy and the number of equivalent hops, which can add two or more decades, and an error of 0.1 eV is 0.75 decades at 400 °C.", "one pair's passages over the highest saddle": {"100 °C": {"r²SCAN": 1.4, "PBEsol": 2.2, "RPBE": 2.7, "optB86b-vdW": 2.4}, "400 °C": {"r²SCAN": 6.4, "PBEsol": 6.8, "RPBE": 7.1, "optB86b-vdW": 6.9}, "800 °C": {"r²SCAN": 8.7, "PBEsol": 9.0, "RPBE": 9.2, "optB86b-vdW": 9.1}}}, "the lowest form, in r²SCAN": {"form": "The guest is on a site of Al, 0.0 Å from its centre. Empty site: Al (5.2 Å from the guest).", "guest's nearest atoms' distances, Å": {"Ti": [2.87, 2.87, 2.88, 2.88, 2.88, 2.88], "Al": [2.98, 2.98, 2.99, 2.99, 3.01, 3.01]}, "guest's moment, μB": 0.0, "relaxation volume, Å³": 6.9, "atoms around the guest (x y z from it, Å)": "Ti -1.49 -0.86 2.29; Ti -1.49 -0.86 -2.30; Ti 0.00 1.73 2.29; Ti 1.50 -0.87 2.29; Ti 0.00 1.73 -2.30; Ti 1.50 -0.87 -2.30; Al -1.46 2.60 0.00; Al 1.53 -2.57 0.00; Al 2.99 -0.04 0.00; Al 1.47 2.61 0.00; Al -3.01 -0.07 0.00; Al -1.56 -2.57 0.00"}, "the highest saddle, in r²SCAN": {"on a hop in which": "an atom of Al moves 2.96 Å", "that atom's nearest atoms' distances, Å": {"Al": [2.56, 2.82], "Ti": [2.63, 2.63, 3.01, 3.01, 3.01, 3.01]}, "guest's nearest atoms' distances, Å": {"Ti": [2.8, 2.8, 2.88, 2.88, 2.99, 2.99], "Al": [2.94, 2.95, 3.07, 3.08, 3.12]}, "guest's moment, μB": 0.0, "relaxation volume, Å³": 8.7, "atoms around the guest (x y z from it, Å)": "Ti 0.14 1.52 2.34; Ti 0.14 1.52 -2.34; Ti -1.37 -1.07 2.30; Ti -1.37 -1.07 -2.30; Al 1.59 2.47 0.00; Al -2.95 -0.16 0.00; Ti 1.61 -1.06 2.28; Ti 1.61 -1.06 -2.28; Al -1.39 -2.73 0.00; Al 3.07 -0.22 0.00; Al 1.58 -2.69 0.00"}, "path": {"about": "Energies here are r²SCAN's with the quicker settings, over form A, which is the lowest with the final ones. These hops can be repeated without end, and each round advances the guest by 2.58 Å along [1 2 0] on average.", "forms": {"A": {"energy, eV": 0.0, "form": "The guest is on a site of Al, 0.0 Å from its centre. Empty site: Al (5.2 Å from the guest)."}, "B": {"energy, eV": -0.02, "form": "The guest is on a site of Al, 0.03 Å from its centre. Empty site: Al (5.1 Å from the guest)."}, "C": {"energy, eV": 0.01, "form": "The guest is on a site of Al, 0.18 Å from its centre. Empty site: Al (2.8 Å from the guest)."}}, "hops": [{"from": "B", "to": "C", "in which": "an atom of Al moves 2.96 Å", "top, eV": 0.8}, {"from": "C", "to": "C", "in which": "an atom of Al moves 2.88 Å", "top, eV": 0.63}, {"from": "C", "to": "C", "in which": "the guest moves 2.61 Å", "top, eV": 0.42}, {"from": "C", "to": "B", "in which": "an atom of Al moves 2.96 Å", "top, eV": 0.8}]}, "notes_on_the_results": {"doubts": ["A host atom's hop limits the path, and atoms can take wrong sites well under its top. Cycles with two host atoms on wrong sites weren't tried, so the barrier is an upper bound."]}, "run_times": ["r²SCAN relaxation of the perfect supercell, in our DFT code (128 atoms): 70 s on 16 vCPUs (AMD EPYC).", "r²SCAN single points at the full cutoff, on the fine mesh with a search for lower electronic states, and on the coarse mesh, in our DFT code, 2 runs (127 to 128 atoms): 373 to 1,413 s each on 32 vCPUs (AMD EPYC).", "single points in PBEsol, RPBE, optB86b-vdW, in our DFT code, 2 runs (127 to 128 atoms): 147 to 1,229 s each on 8 vCPUs (AMD EPYC).", "relaxations of a reference crystal or molecule in each functional, in our DFT code, 10 runs (1 to 8 atoms): 6 to 39 s each on 8 vCPUs (AMD EPYC, Intel Xeon).", "a search for forms and paths with the learned potential PET-OMat-S 1.0, which only proposes structures (127 atoms): 525 s on 8 vCPUs (AMD EPYC).", "a stretch of the search for the lowest path, which is many r²SCAN relaxations and elastic bands, in our DFT code (127 atoms): 84 s on one H100.", "r²SCAN single points at the full cutoff, on the fine mesh with a search for lower electronic states, and on the coarse mesh, in our DFT code, 6 runs (127 to 128 atoms): 38 to 91 s each on one H100.", "single points in PBEsol, RPBE, optB86b-vdW, in our DFT code, 2 runs (127 to 128 atoms): 11 to 68 s each on one H100.", "a search for single sites' forms with the learned potential PET-OMat-S 1.0, which only proposes structures, 2 runs (127 to 128 atoms): 65 to 326 s each on 4 vCPUs (AMD EPYC, Intel Xeon).", "r²SCAN relaxations of one site, in our DFT code, 2 runs (127 to 128 atoms): 89 to 142 s each on 8 vCPUs (AMD EPYC, AMD EPYC 9755)."]}